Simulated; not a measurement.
{"formula": "Tb3Fe5O12", "space_group": "Ia-3d", "property": "the elastic constants, and the bulk, shear and Young's moduli", "method": {"name": "small strains, starting from the crystal as relaxed in revTPSS", "program": "VASP 6.6.1", "run_in": "revTPSS", "as_run": ["VASP strained the relaxed crystal, in revTPSS."], "in_general": "The cell is strained slightly along each independent direction, its atoms are relaxed, and the elastic constants are read from the stresses, in the ground state's own method and magnetic order. The moduli are Hill's means for a dense polycrystal at 0 K. They say how a perfect crystal gives at first, and nothing of when it yields or breaks. Our DFT code, VASP or ABINIT gives the forces and stresses, and our own scripts fit the constants to them. Outside our DFT code they also relax the atoms, and they correct VASP's stress for its cutoff.", "caveats": ["Our PAW files hold the 4f electrons of Tb in the core, as those of a trivalent ion, so its 4f moments and levels are left out unless a method treats that shell by name."]}, "notes": ["VASP strained the relaxed crystal, in revTPSS."], "values": {"bulk_modulus_in_GPa": 159, "shear_modulus_in_GPa": 68, "Young's_modulus_in_GPa": 178}, "structure": {"cell": {"a": 12.366}, "sites": [["Tb", "24c", 0.125, 0, 0.25], ["Fe", "16a", 0, 0, 0], ["Fe", "24d", 0.375, 0, 0.25], ["O", "96h", 0.0277, 0.057, 0.65]], "relaxed_in": "revTPSS", "starting_structure": "a measured one from the Crystallography Open Database"}, "notes_on_the_results": {"notes": ["Elastic constants in GPa (atoms relaxed under strains of about 1%): C₁₁ = 252, C₁₂ = 112, C₄₄ = 66.5.", "A polycrystal, by Hill's mean: bulk modulus 159 GPa, shear modulus 67.9 GPa, Young's modulus 178 GPa, Poisson's ratio 0.31."]}, "run_times": {"this_calculation": ["The learned potential PET-OMat, finite-difference Hessian to precondition DFT's relaxation, 3 runs (80 atoms): 11 to 20 s each on 4 vCPUs (AMD EPYC), summing to 50 s.", "VASP, revTPSS relaxation in a fixed cell for the elastic constants, 3 runs (80 atoms, 4×4×4 k-mesh, spin-polarised): from 76 min (1 step) to 9.8 h (8 steps) on 32 vCPUs, summing to 17 h.", "Together these used 530 vCPU-hours."]}}